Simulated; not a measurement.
{"formula": "LaTaN3", "space_group": "C2/m", "property": "electric field gradients and quadrupole couplings", "method": {"name": "r²SCAN", "program": "dft", "known_error": "In our tests on 74 crystals, none a known magnet or with a U, 83 quadrupole couplings lay typically 10% from the measured ones, but small ones can be far off, and in four salts with nearly degenerate d orbitals Fe's Mössbauer splittings were mostly 1.6 to 3 times too large."}, "notes": ["The gradients are for atoms at rest. Vzz is the tensor's principal value of largest size. A coupling is the size of eQVzz/h, for the isotope's tabulated quadrupole moment Q (Stone, IAEA, INDC(NDS)-0833, 2021). A site's number counts its element's sites in the structure's order.", "Spin–orbit coupling is left out, which can move the gradients at and beside Ta. In our tests it moved some heavy elements' by next to nothing, and Bi's in Bi₂Se₃ by over half.", "The gradients are those of the magnetic state, whose order, uneven filling of the orbitals or slight distortion can give a site a gradient or an asymmetry that the structure's symmetry forbids. Where it makes a site's atoms differ, the largest is given. An NQR line leaves out the hyperfine field of that order, which would split it."], "caution": "Some of these results are doubtful; see the notes after them.", "structure": {"cell": {"a": 19.616, "b": 4.357, "c": 3.777, "beta": 94.91}, "sites": [["La", "4i", 0.1024, 0, 0.4371], ["Ta", "4i", 0.2992, 0, 0.0216], ["N", "4i", 0.0205, 0, 0.8819], ["N", "4i", 0.1971, 0, 0.9775], ["N", "4i", 0.3387, 0, 0.5387]], "relaxed_in": "r²SCAN", "starting_structure": "a calculated one from the Alexandria database"}, "values": {"sites": {"La": {"Vzz_1e21_V_per_m2": -8.79, "asymmetry": 0.84, "isotope": "139La", "quadrupole_coupling_size_MHz": 43.8, "highest_NQR_line_MHz": 8.68}, "Ta": {"Vzz_1e21_V_per_m2": 12.4, "asymmetry": 0.28, "isotope": "181Ta", "quadrupole_coupling_size_MHz": 953, "highest_NQR_line_MHz": 203}, "N1": {"Vzz_1e21_V_per_m2": -3.1, "asymmetry": 0.79, "Vzz_axis": "at 85° to its shortest bond (to N)", "isotope": "14N", "quadrupole_coupling_size_MHz": 1.53, "highest_NQR_line_MHz": 1.45}, "N2": {"Vzz_1e21_V_per_m2": 0.49, "asymmetry": 0.67, "Vzz_axis": "along b (towards a neighbouring Ta)", "isotope": "14N", "quadrupole_coupling_size_MHz": 0.244, "highest_NQR_line_MHz": 0.224}, "N3": {"Vzz_1e21_V_per_m2": -0.43, "asymmetry": 0.54, "Vzz_axis": "along b", "isotope": "14N", "quadrupole_coupling_size_MHz": 0.215, "highest_NQR_line_MHz": 0.191}}}, "ground_state": {"method": "r²SCAN", "program": "dft", "energy_above_hull_meV_per_atom": 128, "magnetic_order": "antiferromagnetic", "kind_of_order_is_decided_in_this_method": false}, "notes_on_the_results": {"notes": ["At N1, a coarser mesh of k-points changes the gradient by 5%.", "By Löwdin's projections, N1's p orbital along the axis of Vzz holds 1.36 electrons, and the two across it 1.22 each on average; N2's p orbital along the axis of Vzz holds 1.40 electrons, and the two across it 1.39 each on average; N3's p orbital along the axis of Vzz holds 1.38 electrons, and the two across it 1.42 each on average. These counts move charge from anions to cations, so they compare only between sites with like neighbours, and to about 0.03 electron. In our tests an imbalance of under 0.2 electron followed the gradient poorly.", "At La and Ta, a coarser mesh of k-points may change the gradient by up to a quarter, or by 0.04 × 10²¹ V/m² where it is small.", "Where the asymmetry is near 1, Vzz's sign and axis say little.", "The remaining notes are on the crystal's structure and ground state.", "Another structure of this formula, one from the Materials Project in space group P2_1/c, lies 69 meV per atom below the crystal.", "The magnetic order is undecided, since the lowest states are too close to rank with confidence. Each spin is spread over several atoms or lies between them. The spin density's absolute value adds up to 0.34 μB per formula unit, and the moments within atomic spheres, without their signs, to 0.12. The state that counts as parallel spins has a net moment of 0.24 μB per formula unit. DFT often gives a metal weak moments that the real one lacks, so this one's may not be real."]}, "run_times": {"this_property": ["r²SCAN single point with electric field gradients, 2 runs (20 atoms, spin-polarised): 2.6 min (324 k-points) and 8.3 min (660 k-points) on 16 vCPUs (Intel Xeon).", "r²SCAN single point (20 atoms, 288 k-points, spin-polarised): 2.5 min on 16 vCPUs (Intel Xeon).", "Together these used 3.6 vCPU-hours."]}}